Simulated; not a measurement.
{"material": "amorphous Ti₀.₈Ho₀.₂O₁.₁₆N₀.₅ on 4H-SiC", "family": "amorphous insulators on GaN and silicon carbide", "design": {"channel": "4H-SiC", "host": "Ti", "guest": "Ho", "share": 0.2, "nitrogen": 0.3}, "what": "one periodic stack of amorphous Ti₀.₈Ho₀.₂O₁.₁₆N₀.₅ and 4H-SiC(0001), with two interfaces", "formula": "Ho8Ti30C120H24N22O51Si120", "method": "Quenched from the melt with the learned potential PET-MAD, and partly relaxed in r²SCAN (our DFT code) with the channel's inner planes held. The barriers use this stack's line-up, HSE06 edges for the channel, and dielectric-dependent PBE0 edges for the vibrating glass. The channel is two mirrored halves, whose backs are capped with hydrogen and face each other across a gap.", "check_against_measurements": {"summary": "Barriers for holes were compared with 18 photoemission values from three groups, mostly of simple oxides on GaN. A change of insulator within one group's values was 0.63 eV off, against 1.03 eV for predicting no change, but among the metal oxides alone it was hardly better than predicting no change. Barriers for electrons failed the same check (1.6 eV off, no better than no change), and oxynitrides, the interface's own dipole and the other properties are unchecked.", "properties": {"barrier for holes": {"bar": "missed, with an error in a change of 0.63 eV, where 0.5 was allowed and predicting no change gives 1.03", "least_change_taken_as_resolved": "0.65 eV"}}, "failed": {"barrier for electrons": "an error in a change of 1.63 eV, against a bar of 0.50 and 1.60 for predicting no change"}}, "known_limit": "Against 12 measured cases on GaN and SiC, ten of this method's conduction edges were within about 0.8 eV, as often high as low. MgO's was about 3 eV too low, and that of an oxide of Al and Ti 1.5 eV too high. So a change in the barrier for electrons between insulators was no better than predicting none. Where our DFT code holds a lanthanide's 4f shell in the core, it uses pslibrary's PAW files with an added f projector. That projector was set by agreement with VASP, so a repeat in VASP isn't wholly independent.", "caveats": ["The learned potential treated Ho as Y. DFT has Ho with its 4f shell in the core, so the edges leave out any 4f levels.", "By our own rule, a cell is partly crystallised if its cations' strongest Bragg peak is over half a perfect crystal's. Glassy ones have 0.15 to 0.4 of it, and some lie between.", "The hybrid's gaps of these glasses can miss those of real films by about 2 eV either way. Silica's is 9.9 eV against a measured 8.9 (Afanas'ev and Stesmans, 2000), and MgO's barriers on GaN are 2.3 eV for holes and 0.1 for electrons, against a measured 1.2 and 2.8 (Supardan and colleagues, 2019)."], "quench_ps": 13.8, "partly_crystallised": false, "strongest_bragg_peak_of_the_cations": 0.346, "barriers_ev": {"electrons": -0.69, "holes": 0.92}, "r2scan_gap_at_one_k_point_ev": 1.588, "largest_force_left_ev_angstrom": 0.109, "structure_from_learned_potential": {"lattice_angstrom": [[9.228, 5.328, 0.0], [-9.228, 5.328, 0.0], [0.0, 0.0, 43.451]], "sites_fractional": [["Si", 0.9982, 0.5047, 0.6302], ["Si", 0.1665, 0.838, 0.6319], ["Si", 0.0001, 0.0058, 0.6314], ["Si", 0.1658, 0.3362, 0.6305], ["Si", 0.3312, 0.6667, 0.6301], ["Si", 0.3314, 0.1692, 0.6309], ["Si", 0.4962, 0.5021, 0.6303], ["Si", 0.6695, 0.8446, 0.6314], ["Si", 0.4988, 0.0053, 0.6309], ["Si", 0.6634, 0.3381, 0.6303], ["Si", 0.8348, 0.6753, 0.6321], ["Si", 0.8318, 0.1717, 0.6308], ["C", 0.1664, 0.6711, 0.6166], ["C", 0.3318, 0.0033, 0.6163], ["C", 0.1658, 0.1695, 0.6165], ["C", 0.3317, 0.5014, 0.6154], ["C", 0.4991, 0.8368, 0.6172], ["C", 0.4971, 0.336, 0.6162], ["C", 0.6655, 0.6718, 0.6176], ["C", 0.8354, 0.0062, 0.6161], ["C", 0.6659, 0.1719, 0.6159], ["C", 0.831, 0.5056, 0.6169], ["C", 0.0002, 0.8386, 0.6168], ["C", 0.9997, 0.3376, 0.6166], ["Si", 0.1667, 0.6677, 0.573], ["Si", 0.3328, 0.0005, 0.573], ["Si", 0.1663, 0.1667, 0.5729], ["Si", 0.333, 0.5, 0.5724], ["Si", 0.4999, 0.834, 0.5732], ["Si", 0.4993, 0.3334, 0.5727], ["Si", 0.6666, 0.6677, 0.5734], ["Si", 0.8338, 0.0009, 0.5728], ["Si", 0.6665, 0.1676, 0.5728], ["Si", 0.8328, 0.5011, 0.573], ["Si", 0.0, 0.8343, 0.5732], ["Si", 0.9999, 0.3339, 0.5729], ["C", 0.1667, 0.5, 0.5584], ["C", 0.3333, 0.8333, 0.5584], ["C", 0.1667, 1.0, 0.5584], ["C", 0.3333, 0.3333, 0.5584], ["C", 0.5, 0.6667, 0.5584], ["C", 0.5, 0.1667, 0.5584], ["C", 0.6667, 0.5, 0.5584], ["C", 0.8333, 0.8333, 0.5584], ["C", 0.6667, 1.0, 0.5584], ["C", 0.8333, 0.3333, 0.5584], ["C", 0.0, 0.6667, 0.5584], ["C", 0.0, 0.1667, 0.5584], ["Si", 0.1667, 0.5, 0.5148], ["Si", 0.3333, 0.8333, 0.5148], ["Si", 0.1667, 1.0, 0.5148], ["Si", 0.3333, 0.3333, 0.5148], ["Si", 0.5, 0.6667, 0.5148], ["Si", 0.5, 0.1667, 0.5148], ["Si", 0.6667, 0.5, 0.5148], ["Si", 0.8333, 0.8333, 0.5148], ["Si", 0.6667, 1.0, 0.5148], ["Si", 0.8333, 0.3333, 0.5148], ["Si", 0.0, 0.6667, 0.5148], ["Si", 0.0, 0.1667, 0.5148], ["C", 0.1667, 0.6667, 0.5003], ["C", 0.3333, 0.0, 0.5003], ["C", 0.1667, 0.1667, 0.5003], ["C", 0.3333, 0.5, 0.5003], ["C", 0.5, 0.8333, 0.5003], ["C", 0.5, 0.3333, 0.5003], ["C", 0.6667, 0.6667, 0.5003], ["C", 0.8333, 0.0, 0.5003], ["C", 0.6667, 0.1667, 0.5003], ["C", 0.8333, 0.5, 0.5003], ["C", 0.0, 0.8333, 0.5003], ["C", 0.0, 0.3333, 0.5003], ["Si", 0.1667, 0.6667, 0.4568], ["Si", 0.3333, 0.0, 0.4568], ["Si", 0.1667, 0.1667, 0.4568], ["Si", 0.3333, 0.5, 0.4568], ["Si", 0.5, 0.8333, 0.4568], ["Si", 0.5, 0.3333, 0.4568], ["Si", 0.6667, 0.6667, 0.4568], ["Si", 0.8333, 0.0, 0.4568], ["Si", 0.6667, 0.1667, 0.4568], ["Si", 0.8333, 0.5, 0.4568], ["Si", 0.0, 0.8333, 0.4568], ["Si", 0.0, 0.3333, 0.4568], ["C", 1.0, 0.5, 0.4425], ["C", 0.1667, 0.8333, 0.4425], ["C", 0.0, 0.0, 0.4425], ["C", 0.1667, 0.3333, 0.4425], ["C", 0.3333, 0.6667, 0.4425], ["C", 0.3333, 0.1667, 0.4425], ["C", 0.5, 0.5, 0.4425], ["C", 0.6667, 0.8333, 0.4425], ["C", 0.5, 1.0, 0.4425], ["C", 0.6667, 0.3333, 0.4425], ["C", 0.8333, 0.6667, 0.4425], ["C", 0.8333, 0.1667, 0.4425], ["Si", 1.0, 0.5, 0.3989], ["Si", 0.1667, 0.8333, 0.3989], ["Si", 0.0, 0.0, 0.3989], ["Si", 0.1667, 0.3333, 0.3989], ["Si", 0.3333, 0.6667, 0.3989], ["Si", 0.3333, 0.1667, 0.3989], ["Si", 0.5, 0.5, 0.3989], ["Si", 0.6667, 0.8333, 0.3989], ["Si", 0.5, 1.0, 0.3989], ["Si", 0.6667, 0.3333, 0.3989], ["Si", 0.8333, 0.6667, 0.3989], ["Si", 0.8333, 0.1667, 0.3989], ["C", 0.1667, 0.6667, 0.3844], ["C", 0.3333, 0.0, 0.3844], ["C", 0.1667, 0.1667, 0.3844], ["C", 0.3333, 0.5, 0.3844], ["C", 0.5, 0.8333, 0.3844], ["C", 0.5, 0.3333, 0.3844], ["C", 0.6667, 0.6667, 0.3844], ["C", 0.8333, 0.0, 0.3844], ["C", 0.6667, 0.1667, 0.3844], ["C", 0.8333, 0.5, 0.3844], ["C", 0.0, 0.8333, 0.3844], ["C", 0.0, 0.3333, 0.3844], ["H", 0.1667, 0.6667, 0.3598], ["H", 0.3333, 0.0, 0.3598], ["H", 0.1667, 0.1667, 0.3598], ["H", 0.3333, 0.5, 0.3598], ["H", 0.5, 0.8333, 0.3598], ["H", 0.5, 0.3333, 0.3598], ["H", 0.6667, 0.6667, 0.3598], ["H", 0.8333, 0.0, 0.3598], ["H", 0.6667, 0.1667, 0.3598], ["H", 0.8333, 0.5, 0.3598], ["H", 0.0, 0.8333, 0.3598], ["H", 0.0, 0.3333, 0.3598], ["Si", 0.0004, 0.5015, 0.9999], ["Si", 0.1671, 0.8324, 0.9991], ["Si", 0.9991, 0.9979, 0.0004], ["Si", 0.1659, 0.3309, 0.9993], ["Si", 0.3357, 0.6661, 0.9985], ["Si", 0.333, 0.1647, 0.9991], ["Si", 0.4969, 0.496, 0.9976], ["Si", 0.6664, 0.8299, 0.9997], ["Si", 0.4996, 0.9982, 0.9988], ["Si", 0.6693, 0.3356, 0.0001], ["Si", 0.8349, 0.6661, 0.0002], ["Si", 0.8336, 0.1657, 0.9996], ["C", 0.1694, 0.6668, 0.0137], ["C", 0.3332, 0.9994, 0.014], ["C", 0.1669, 0.1655, 0.0141], ["C", 0.3322, 0.4984, 0.0133], ["C", 0.501, 0.832, 0.0138], ["C", 0.4986, 0.332, 0.0137], ["C", 0.665, 0.6624, 0.0135], ["C", 0.832, 0.998, 0.0143], ["C", 0.6668, 0.1657, 0.0138], ["C", 0.8352, 0.5013, 0.0149], ["C", 0.0009, 0.8327, 0.0146], ["C", 0.0006, 0.3336, 0.0136], ["Si", 0.1675, 0.6669, 0.0575], ["Si", 0.3333, 0.0001, 0.0575], ["Si", 0.167, 0.1666, 0.0578], ["Si", 0.3331, 0.4998, 0.0573], ["Si", 0.5001, 0.8331, 0.0575], ["Si", 0.4994, 0.3331, 0.0574], ["Si", 0.6661, 0.6655, 0.0575], ["Si", 0.8327, 0.9995, 0.0578], ["Si", 0.6665, 0.1662, 0.0574], ["Si", 0.8337, 0.5005, 0.0581], ["Si", 0.0003, 0.8332, 0.0579], ["Si", 0.0002, 0.3335, 0.0576], ["C", 0.1667, 0.5, 0.0723], ["C", 0.3333, 0.8333, 0.0723], ["C", 0.1667, 1.0, 0.0723], ["C", 0.3333, 0.3333, 0.0723], ["C", 0.5, 0.6667, 0.0723], ["C", 0.5, 0.1667, 0.0723], ["C", 0.6667, 0.5, 0.0723], ["C", 0.8333, 0.8333, 0.0723], ["C", 0.6667, 1.0, 0.0723], ["C", 0.8333, 0.3333, 0.0723], ["C", 0.0, 0.6667, 0.0723], ["C", 0.0, 0.1667, 0.0723], ["Si", 0.1667, 0.5, 0.1159], ["Si", 0.3333, 0.8333, 0.1159], ["Si", 0.1667, 1.0, 0.1159], ["Si", 0.3333, 0.3333, 0.1159], ["Si", 0.5, 0.6667, 0.1159], ["Si", 0.5, 0.1667, 0.1159], ["Si", 0.6667, 0.5, 0.1159], ["Si", 0.8333, 0.8333, 0.1159], ["Si", 0.6667, 1.0, 0.1159], ["Si", 0.8333, 0.3333, 0.1159], ["Si", 0.0, 0.6667, 0.1159], ["Si", 0.0, 0.1667, 0.1159], ["C", 0.1667, 0.6667, 0.1304], ["C", 0.3333, 0.0, 0.1304], ["C", 0.1667, 0.1667, 0.1304], ["C", 0.3333, 0.5, 0.1304], ["C", 0.5, 0.8333, 0.1304], ["C", 0.5, 0.3333, 0.1304], ["C", 0.6667, 0.6667, 0.1304], ["C", 0.8333, 0.0, 0.1304], ["C", 0.6667, 0.1667, 0.1304], ["C", 0.8333, 0.5, 0.1304], ["C", 0.0, 0.8333, 0.1304], ["C", 0.0, 0.3333, 0.1304], ["Si", 0.1667, 0.6667, 0.1739], ["Si", 0.3333, 0.0, 0.1739], ["Si", 0.1667, 0.1667, 0.1739], ["Si", 0.3333, 0.5, 0.1739], ["Si", 0.5, 0.8333, 0.1739], ["Si", 0.5, 0.3333, 0.1739], ["Si", 0.6667, 0.6667, 0.1739], ["Si", 0.8333, 0.0, 0.1739], ["Si", 0.6667, 0.1667, 0.1739], ["Si", 0.8333, 0.5, 0.1739], ["Si", 0.0, 0.8333, 0.1739], ["Si", 0.0, 0.3333, 0.1739], ["C", 1.0, 0.5, 0.1882], ["C", 0.1667, 0.8333, 0.1882], ["C", 0.0, 0.0, 0.1882], ["C", 0.1667, 0.3333, 0.1882], ["C", 0.3333, 0.6667, 0.1882], ["C", 0.3333, 0.1667, 0.1882], ["C", 0.5, 0.5, 0.1882], ["C", 0.6667, 0.8333, 0.1882], ["C", 0.5, 1.0, 0.1882], ["C", 0.6667, 0.3333, 0.1882], ["C", 0.8333, 0.6667, 0.1882], ["C", 0.8333, 0.1667, 0.1882], ["Si", 1.0, 0.5, 0.2318], ["Si", 0.1667, 0.8333, 0.2318], ["Si", 0.0, 0.0, 0.2318], ["Si", 0.1667, 0.3333, 0.2318], ["Si", 0.3333, 0.6667, 0.2318], ["Si", 0.3333, 0.1667, 0.2318], ["Si", 0.5, 0.5, 0.2318], ["Si", 0.6667, 0.8333, 0.2318], ["Si", 0.5, 1.0, 0.2318], ["Si", 0.6667, 0.3333, 0.2318], ["Si", 0.8333, 0.6667, 0.2318], ["Si", 0.8333, 0.1667, 0.2318], ["C", 0.1667, 0.6667, 0.2463], ["C", 0.3333, 0.0, 0.2463], ["C", 0.1667, 0.1667, 0.2463], ["C", 0.3333, 0.5, 0.2463], ["C", 0.5, 0.8333, 0.2463], ["C", 0.5, 0.3333, 0.2463], ["C", 0.6667, 0.6667, 0.2463], ["C", 0.8333, 0.0, 0.2463], ["C", 0.6667, 0.1667, 0.2463], ["C", 0.8333, 0.5, 0.2463], ["C", 0.0, 0.8333, 0.2463], ["C", 0.0, 0.3333, 0.2463], ["H", 0.1667, 0.6667, 0.2709], ["H", 0.3333, 0.0, 0.2709], ["H", 0.1667, 0.1667, 0.2709], ["H", 0.3333, 0.5, 0.2709], ["H", 0.5, 0.8333, 0.2709], ["H", 0.5, 0.3333, 0.2709], ["H", 0.6667, 0.6667, 0.2709], ["H", 0.8333, 0.0, 0.2709], ["H", 0.6667, 0.1667, 0.2709], ["H", 0.8333, 0.5, 0.2709], ["H", 0.0, 0.8333, 0.2709], ["H", 0.0, 0.3333, 0.2709], ["Ti", 0.8186, 0.6771, 0.8816], ["Ti", 0.2196, 0.4759, 0.8155], ["O", 0.6486, 0.3366, 0.6685], ["O", 0.6287, 0.4908, 0.7227], ["Ti", 0.485, 0.6432, 0.9301], ["O", 0.488, 0.4963, 0.6685], ["O", 0.662, 0.6777, 0.7869], ["O", 0.0963, 0.5316, 0.7871], ["Ti", 0.1616, 0.9806, 0.9329], ["Ti", 0.0054, 0.5527, 0.708], ["Ti", 0.1696, 0.389, 0.8767], ["O", 0.2729, 0.8302, 0.7871], ["Ti", 0.1407, 0.8607, 0.7668], ["Ho", 0.6512, 0.6851, 0.6987], ["Ti", 0.9684, 0.1555, 0.8192], ["N", 0.9924, 0.995, 0.9606], ["N", 0.8236, 0.1628, 0.7947], ["O", 0.8767, 0.8502, 0.8574], ["Ti", 0.2984, 0.5019, 0.696], ["O", 0.4462, 0.2909, 0.9009], ["O", 0.0047, 0.0156, 0.6703], ["O", 0.6703, 0.814, 0.9615], ["O", 0.9908, 0.6893, 0.8506], ["N", 0.3091, 0.9711, 0.9068], ["Ti", 0.4996, 0.3372, 0.7004], ["O", 0.3042, 0.844, 0.8499], ["N", 0.0991, 0.4735, 0.8483], ["N", 0.1431, 0.1511, 0.9115], ["O", 0.8547, 0.9972, 0.9104], ["N", 0.4845, 0.9875, 0.9596], ["O", 0.6753, 0.3455, 0.9634], ["O", 0.6529, 0.5849, 0.8534], ["Ti", 0.0139, 0.0424, 0.8777], ["O", 0.9921, 0.5106, 0.6674], ["O", 0.818, 0.3695, 0.8438], ["O", 0.5699, 0.1867, 0.7803], ["N", 0.8184, 0.1666, 0.67], ["N", 0.4717, 0.489, 0.9579], ["O", 0.9969, 0.5155, 0.9623], ["Ti", 0.7006, 0.2244, 0.8114], ["O", 0.1543, 0.5129, 0.7219], ["Ti", 0.8247, 0.0409, 0.7], ["Ho", 0.7878, 0.5729, 0.7622], ["Ti", 0.9923, 0.1672, 0.9364], ["N", 0.1629, 0.0095, 0.7203], ["N", 0.5032, 0.1798, 0.7175], ["O", 0.5666, 0.0613, 0.8365], ["Ti", 0.0197, 0.8441, 0.6973], ["N", 0.1657, 0.8493, 0.6715], ["O", 0.3221, 0.6392, 0.6674], ["O", 0.8713, 0.0959, 0.8565], ["Ti", 0.3307, 0.3342, 0.9317], ["O", 0.8174, 0.4263, 0.7911], ["N", 0.3822, 0.654, 0.801], ["Ti", 0.9889, 0.6397, 0.9344], ["N", 0.8498, 0.5216, 0.9011], ["O", 0.4834, 0.8065, 0.9098], ["O", 0.1288, 0.2188, 0.8537], ["Ti", 0.4382, 0.8529, 0.8144], ["Ti", 0.0084, 0.8658, 0.8228], ["Ho", 0.323, 0.6959, 0.7545], ["Ti", 0.5381, 0.0519, 0.7508], ["O", 0.6909, 0.1916, 0.8949], ["N", 0.3674, 0.4762, 0.8418], ["O", 0.5836, 0.8223, 0.8376], ["O", 0.1521, 0.6774, 0.9082], ["N", 0.4955, 0.0198, 0.67], ["O", 0.8434, 0.6978, 0.67], ["Ti", 0.6562, 0.1737, 0.6905], ["N", 0.999, 0.708, 0.7288], ["N", 0.5373, 0.9069, 0.7758], ["N", 0.1653, 0.8301, 0.9594], ["O", 0.3289, 0.1628, 0.9602], ["O", 0.4423, 0.6318, 0.721], ["Ti", 0.5404, 0.6456, 0.8216], ["O", 0.0065, 0.1739, 0.7213], ["O", 0.8516, 0.1672, 0.962], ["O", 0.174, 0.3353, 0.6683], ["Ho", 0.6622, 0.9702, 0.8788], ["N", 0.3478, 0.4833, 0.9044], ["Ti", 0.1574, 0.1649, 0.7013], ["O", 0.0041, 0.3192, 0.9038], ["Ho", 0.9689, 0.3191, 0.7573], ["O", 0.147, 0.977, 0.8564], ["O", 0.8488, 0.6801, 0.9619], ["O", 0.1556, 0.9913, 0.7934], ["Ho", 0.3912, 0.0939, 0.8591], ["O", 0.8133, 0.8692, 0.7249], ["Ti", 0.8603, 0.3628, 0.8851], ["Ti", 0.8339, 0.835, 0.9383], ["O", 0.9226, 0.9764, 0.8048], ["O", 0.3215, 0.3349, 0.7146], ["Ti", 0.9749, 0.5442, 0.8176], ["O", 0.1608, 0.3132, 0.9609], ["N", 0.9789, 0.7201, 0.7932], ["O", 0.8592, 0.4071, 0.7266], ["O", 0.351, 0.8981, 0.7305], ["Ho", 0.5439, 0.191, 0.9319], ["Ti", 0.4813, 0.4226, 0.8657], ["Ti", 0.3488, 0.8416, 0.9354], ["O", 0.3492, 0.6739, 0.9602], ["Ho", 0.7476, 0.9154, 0.7711], ["O", 0.4894, 0.3006, 0.8393], ["Ti", 0.1604, 0.8014, 0.8777], ["Ti", 0.3357, 0.0007, 0.6971], ["N", 0.9909, 0.8243, 0.9097], ["O", 0.12, 0.3008, 0.793], ["N", 0.7052, 0.0788, 0.726], ["O", 0.6842, 0.6941, 0.9094], ["O", 0.328, 0.1722, 0.6694], ["O", 0.6866, 0.8652, 0.6689]]}, "structure_after_r2scan": {"lattice_angstrom": [[9.228, 5.328, 0.0], [-9.228, 5.328, 0.0], [0.0, 0.0, 43.451]], "sites_fractional": [["Si", 0.9984, 0.5023, 0.6307], ["Si", 0.1669, 0.836, 0.6321], ["Si", 0.0002, 0.0041, 0.6313], ["Si", 0.1666, 0.3345, 0.6306], ["Si", 0.3316, 0.6644, 0.6304], ["Si", 0.3322, 0.1676, 0.6311], ["Si", 0.4973, 0.5006, 0.6305], ["Si", 0.6694, 0.8413, 0.6316], ["Si", 0.4968, 0.0009, 0.631], ["Si", 0.6639, 0.3359, 0.6305], ["Si", 0.8358, 0.6733, 0.6322], ["Si", 0.8316, 0.1689, 0.6308], ["C", 0.1664, 0.6688, 0.6169], ["C", 0.3316, 0.0016, 0.6164], ["C", 0.1664, 0.168, 0.6166], ["C", 0.3324, 0.4998, 0.6156], ["C", 0.4992, 0.8342, 0.6172], ["C", 0.498, 0.3348, 0.6164], ["C", 0.6663, 0.6698, 0.6178], ["C", 0.8349, 0.0036, 0.6162], ["C", 0.665, 0.1692, 0.6162], ["C", 0.8316, 0.5035, 0.6172], ["C", 0.0007, 0.837, 0.617], ["C", 0.0001, 0.3358, 0.6169], ["Si", 0.1667, 0.6673, 0.5731], ["Si", 0.3327, 0.0001, 0.573], ["Si", 0.1665, 0.1665, 0.5729], ["Si", 0.3331, 0.4997, 0.5725], ["Si", 0.4999, 0.8334, 0.5732], ["Si", 0.4994, 0.3332, 0.5728], ["Si", 0.6667, 0.6673, 0.5734], ["Si", 0.8337, 0.0005, 0.5729], ["Si", 0.6662, 0.167, 0.5728], ["Si", 0.8328, 0.5007, 0.5732], ["Si", 0.0002, 0.834, 0.5732], ["Si", 0.0, 0.3336, 0.5731], ["C", 0.1667, 0.5, 0.5584], ["C", 0.3333, 0.8333, 0.5584], ["C", 0.1667, 1.0, 0.5584], ["C", 0.3333, 0.3333, 0.5584], ["C", 0.5, 0.6667, 0.5584], ["C", 0.5, 0.1667, 0.5584], ["C", 0.6667, 0.5, 0.5584], ["C", 0.8333, 0.8333, 0.5584], ["C", 0.6667, 1.0, 0.5584], ["C", 0.8333, 0.3333, 0.5584], ["C", 0.0, 0.6667, 0.5584], ["C", 0.0, 0.1667, 0.5584], ["Si", 0.1667, 0.5, 0.5148], ["Si", 0.3333, 0.8333, 0.5148], ["Si", 0.1667, 1.0, 0.5148], ["Si", 0.3333, 0.3333, 0.5148], ["Si", 0.5, 0.6667, 0.5148], ["Si", 0.5, 0.1667, 0.5148], ["Si", 0.6667, 0.5, 0.5148], ["Si", 0.8333, 0.8333, 0.5148], ["Si", 0.6667, 1.0, 0.5148], ["Si", 0.8333, 0.3333, 0.5148], ["Si", 0.0, 0.6667, 0.5148], ["Si", 0.0, 0.1667, 0.5148], ["C", 0.1667, 0.6667, 0.5003], ["C", 0.3333, 0.0, 0.5003], ["C", 0.1667, 0.1667, 0.5003], ["C", 0.3333, 0.5, 0.5003], ["C", 0.5, 0.8333, 0.5003], ["C", 0.5, 0.3333, 0.5003], ["C", 0.6667, 0.6667, 0.5003], ["C", 0.8333, 0.0, 0.5003], ["C", 0.6667, 0.1667, 0.5003], ["C", 0.8333, 0.5, 0.5003], ["C", 0.0, 0.8333, 0.5003], ["C", 0.0, 0.3333, 0.5003], ["Si", 0.1667, 0.6667, 0.4568], ["Si", 0.3333, 0.0, 0.4568], ["Si", 0.1667, 0.1667, 0.4568], ["Si", 0.3333, 0.5, 0.4568], ["Si", 0.5, 0.8333, 0.4568], ["Si", 0.5, 0.3333, 0.4568], ["Si", 0.6667, 0.6667, 0.4568], ["Si", 0.8333, 0.0, 0.4568], ["Si", 0.6667, 0.1667, 0.4568], ["Si", 0.8333, 0.5, 0.4568], ["Si", 0.0, 0.8333, 0.4568], ["Si", 0.0, 0.3333, 0.4568], ["C", 1.0, 0.5, 0.4425], ["C", 0.1667, 0.8333, 0.4425], ["C", 0.0, 0.0, 0.4425], ["C", 0.1667, 0.3333, 0.4425], ["C", 0.3333, 0.6667, 0.4425], ["C", 0.3333, 0.1667, 0.4425], ["C", 0.5, 0.5, 0.4425], ["C", 0.6667, 0.8333, 0.4425], ["C", 0.5, 1.0, 0.4425], ["C", 0.6667, 0.3333, 0.4425], ["C", 0.8333, 0.6667, 0.4425], ["C", 0.8333, 0.1667, 0.4425], ["Si", 1.0, 0.5, 0.3989], ["Si", 0.1667, 0.8333, 0.3989], ["Si", 0.0, 0.0, 0.3989], ["Si", 0.1667, 0.3333, 0.3989], ["Si", 0.3333, 0.6667, 0.3989], ["Si", 0.3333, 0.1667, 0.3989], ["Si", 0.5, 0.5, 0.3989], ["Si", 0.6667, 0.8333, 0.3989], ["Si", 0.5, 1.0, 0.3989], ["Si", 0.6667, 0.3333, 0.3989], ["Si", 0.8333, 0.6667, 0.3989], ["Si", 0.8333, 0.1667, 0.3989], ["C", 0.1667, 0.6667, 0.3844], ["C", 0.3333, 0.0, 0.3844], ["C", 0.1667, 0.1667, 0.3844], ["C", 0.3333, 0.5, 0.3844], ["C", 0.5, 0.8333, 0.3844], ["C", 0.5, 0.3333, 0.3844], ["C", 0.6667, 0.6667, 0.3844], ["C", 0.8333, 0.0, 0.3844], ["C", 0.6667, 0.1667, 0.3844], ["C", 0.8333, 0.5, 0.3844], ["C", 0.0, 0.8333, 0.3844], ["C", 0.0, 0.3333, 0.3844], ["H", 0.1667, 0.6667, 0.3598], ["H", 0.3333, 0.0, 0.3598], ["H", 0.1667, 0.1667, 0.3598], ["H", 0.3333, 0.5, 0.3598], ["H", 0.5, 0.8333, 0.3598], ["H", 0.5, 0.3333, 0.3598], ["H", 0.6667, 0.6667, 0.3598], ["H", 0.8333, 0.0, 0.3598], ["H", 0.6667, 0.1667, 0.3598], ["H", 0.8333, 0.5, 0.3598], ["H", 0.0, 0.8333, 0.3598], ["H", 0.0, 0.3333, 0.3598], ["Si", 0.0005, 0.4996, 0.0003], ["Si", 0.1674, 0.8308, 0.9995], ["Si", 0.9994, 0.9961, 0.0007], ["Si", 0.1661, 0.3291, 0.9993], ["Si", 0.3359, 0.6646, 0.999], ["Si", 0.3335, 0.1634, 0.9993], ["Si", 0.4969, 0.4945, 0.9978], ["Si", 0.6672, 0.8285, 0.0], ["Si", 0.5003, 0.9971, 0.9993], ["Si", 0.6692, 0.3333, 0.0001], ["Si", 0.8352, 0.6645, 0.0005], ["Si", 0.8344, 0.1645, 0.9995], ["C", 0.1696, 0.6652, 0.0139], ["C", 0.3336, 0.9983, 0.0141], ["C", 0.1674, 0.1642, 0.0141], ["C", 0.3322, 0.4969, 0.0133], ["C", 0.5016, 0.8306, 0.0139], ["C", 0.4993, 0.3308, 0.0136], ["C", 0.6655, 0.6611, 0.0136], ["C", 0.8324, 0.9969, 0.0143], ["C", 0.668, 0.1646, 0.0138], ["C", 0.8348, 0.4994, 0.0149], ["C", 0.001, 0.831, 0.0148], ["C", 0.0012, 0.3323, 0.0136], ["Si", 0.1675, 0.6666, 0.0576], ["Si", 0.3332, 0.9999, 0.0576], ["Si", 0.167, 0.1662, 0.0578], ["Si", 0.333, 0.4994, 0.0573], ["Si", 0.5004, 0.8329, 0.0576], ["Si", 0.4995, 0.3329, 0.0574], ["Si", 0.666, 0.665, 0.0575], ["Si", 0.8327, 0.9992, 0.0578], ["Si", 0.6668, 0.1659, 0.0575], ["Si", 0.8335, 0.5, 0.058], ["Si", 0.0004, 0.833, 0.058], ["Si", 0.0003, 0.3333, 0.0576], ["C", 0.1667, 0.5, 0.0723], ["C", 0.3333, 0.8333, 0.0723], ["C", 0.1667, 1.0, 0.0723], ["C", 0.3333, 0.3333, 0.0723], ["C", 0.5, 0.6667, 0.0723], ["C", 0.5, 0.1667, 0.0723], ["C", 0.6667, 0.5, 0.0723], ["C", 0.8333, 0.8333, 0.0723], ["C", 0.6667, 1.0, 0.0723], ["C", 0.8333, 0.3333, 0.0723], ["C", 0.0, 0.6667, 0.0723], ["C", 0.0, 0.1667, 0.0723], ["Si", 0.1667, 0.5, 0.1159], ["Si", 0.3333, 0.8333, 0.1159], ["Si", 0.1667, 1.0, 0.1159], ["Si", 0.3333, 0.3333, 0.1159], ["Si", 0.5, 0.6667, 0.1159], ["Si", 0.5, 0.1667, 0.1159], ["Si", 0.6667, 0.5, 0.1159], ["Si", 0.8333, 0.8333, 0.1159], ["Si", 0.6667, 1.0, 0.1159], ["Si", 0.8333, 0.3333, 0.1159], ["Si", 0.0, 0.6667, 0.1159], ["Si", 0.0, 0.1667, 0.1159], ["C", 0.1667, 0.6667, 0.1304], ["C", 0.3333, 0.0, 0.1304], ["C", 0.1667, 0.1667, 0.1304], ["C", 0.3333, 0.5, 0.1304], ["C", 0.5, 0.8333, 0.1304], ["C", 0.5, 0.3333, 0.1304], ["C", 0.6667, 0.6667, 0.1304], ["C", 0.8333, 0.0, 0.1304], ["C", 0.6667, 0.1667, 0.1304], ["C", 0.8333, 0.5, 0.1304], ["C", 0.0, 0.8333, 0.1304], ["C", 0.0, 0.3333, 0.1304], ["Si", 0.1667, 0.6667, 0.1739], ["Si", 0.3333, 0.0, 0.1739], ["Si", 0.1667, 0.1667, 0.1739], ["Si", 0.3333, 0.5, 0.1739], ["Si", 0.5, 0.8333, 0.1739], ["Si", 0.5, 0.3333, 0.1739], ["Si", 0.6667, 0.6667, 0.1739], ["Si", 0.8333, 0.0, 0.1739], ["Si", 0.6667, 0.1667, 0.1739], ["Si", 0.8333, 0.5, 0.1739], ["Si", 0.0, 0.8333, 0.1739], ["Si", 0.0, 0.3333, 0.1739], ["C", 1.0, 0.5, 0.1882], ["C", 0.1667, 0.8333, 0.1882], ["C", 0.0, 0.0, 0.1882], ["C", 0.1667, 0.3333, 0.1882], ["C", 0.3333, 0.6667, 0.1882], ["C", 0.3333, 0.1667, 0.1882], ["C", 0.5, 0.5, 0.1882], ["C", 0.6667, 0.8333, 0.1882], ["C", 0.5, 1.0, 0.1882], ["C", 0.6667, 0.3333, 0.1882], ["C", 0.8333, 0.6667, 0.1882], ["C", 0.8333, 0.1667, 0.1882], ["Si", 1.0, 0.5, 0.2318], ["Si", 0.1667, 0.8333, 0.2318], ["Si", 0.0, 0.0, 0.2318], ["Si", 0.1667, 0.3333, 0.2318], ["Si", 0.3333, 0.6667, 0.2318], ["Si", 0.3333, 0.1667, 0.2318], ["Si", 0.5, 0.5, 0.2318], ["Si", 0.6667, 0.8333, 0.2318], ["Si", 0.5, 1.0, 0.2318], ["Si", 0.6667, 0.3333, 0.2318], ["Si", 0.8333, 0.6667, 0.2318], ["Si", 0.8333, 0.1667, 0.2318], ["C", 0.1667, 0.6667, 0.2463], ["C", 0.3333, 0.0, 0.2463], ["C", 0.1667, 0.1667, 0.2463], ["C", 0.3333, 0.5, 0.2463], ["C", 0.5, 0.8333, 0.2463], ["C", 0.5, 0.3333, 0.2463], ["C", 0.6667, 0.6667, 0.2463], ["C", 0.8333, 0.0, 0.2463], ["C", 0.6667, 0.1667, 0.2463], ["C", 0.8333, 0.5, 0.2463], ["C", 0.0, 0.8333, 0.2463], ["C", 0.0, 0.3333, 0.2463], ["H", 0.1667, 0.6667, 0.2709], ["H", 0.3333, 0.0, 0.2709], ["H", 0.1667, 0.1667, 0.2709], ["H", 0.3333, 0.5, 0.2709], ["H", 0.5, 0.8333, 0.2709], ["H", 0.5, 0.3333, 0.2709], ["H", 0.6667, 0.6667, 0.2709], ["H", 0.8333, 0.0, 0.2709], ["H", 0.6667, 0.1667, 0.2709], ["H", 0.8333, 0.5, 0.2709], ["H", 0.0, 0.8333, 0.2709], ["H", 0.0, 0.3333, 0.2709], ["Ti", 0.8302, 0.6717, 0.8815], ["Ti", 0.2422, 0.4615, 0.8144], ["O", 0.6493, 0.3296, 0.6689], ["O", 0.6379, 0.486, 0.7227], ["Ti", 0.4845, 0.6387, 0.93], ["O", 0.4906, 0.4955, 0.669], ["O", 0.6822, 0.6756, 0.786], ["O", 0.1104, 0.5201, 0.7857], ["Ti", 0.1629, 0.9741, 0.9327], ["Ti", 0.0162, 0.5503, 0.7085], ["Ti", 0.1701, 0.3859, 0.8771], ["O", 0.2816, 0.8106, 0.7903], ["Ti", 0.1554, 0.8467, 0.768], ["Ho", 0.6595, 0.6802, 0.6988], ["Ti", 0.9745, 0.1431, 0.8178], ["N", 0.9938, 0.9921, 0.9607], ["N", 0.8317, 0.1551, 0.7945], ["O", 0.892, 0.845, 0.8565], ["Ti", 0.3101, 0.5023, 0.6955], ["O", 0.4484, 0.2873, 0.8995], ["O", 0.005, 0.014, 0.6702], ["O", 0.6731, 0.8111, 0.9618], ["O", 0.0057, 0.6835, 0.8514], ["N", 0.3131, 0.9676, 0.9075], ["Ti", 0.504, 0.3325, 0.7008], ["O", 0.3225, 0.8404, 0.8516], ["N", 0.1362, 0.4886, 0.8464], ["N", 0.1462, 0.1496, 0.9112], ["O", 0.8572, 0.9918, 0.9103], ["N", 0.4858, 0.986, 0.9601], ["O", 0.6732, 0.3383, 0.9633], ["O", 0.6719, 0.5791, 0.8523], ["Ti", 0.0193, 0.0372, 0.877], ["O", 0.9917, 0.5045, 0.6681], ["O", 0.8449, 0.3581, 0.8457], ["O", 0.5846, 0.183, 0.7801], ["N", 0.8184, 0.1615, 0.6701], ["N", 0.4717, 0.4865, 0.9577], ["O", 0.9983, 0.5135, 0.9626], ["Ti", 0.7106, 0.2189, 0.812], ["O", 0.1653, 0.5101, 0.722], ["Ti", 0.8286, 0.0361, 0.6991], ["Ho", 0.8038, 0.5585, 0.7612], ["Ti", 0.9915, 0.1493, 0.938], ["N", 0.1675, 0.0099, 0.7188], ["N", 0.5068, 0.1729, 0.7178], ["O", 0.5796, 0.0491, 0.8366], ["Ti", 0.0223, 0.8414, 0.6978], ["N", 0.1682, 0.8459, 0.672], ["O", 0.3251, 0.6387, 0.6678], ["O", 0.8759, 0.0772, 0.8556], ["Ti", 0.3284, 0.3307, 0.9315], ["O", 0.8308, 0.4211, 0.7938], ["N", 0.3993, 0.6406, 0.8001], ["Ti", 0.9967, 0.6397, 0.9348], ["N", 0.8507, 0.5188, 0.9023], ["O", 0.489, 0.8066, 0.9104], ["O", 0.1304, 0.219, 0.8534], ["Ti", 0.4496, 0.8394, 0.8146], ["Ti", 0.0215, 0.8595, 0.8226], ["Ho", 0.3331, 0.6875, 0.7548], ["Ti", 0.5444, 0.0451, 0.7511], ["O", 0.6769, 0.1758, 0.8951], ["N", 0.3919, 0.4549, 0.8381], ["O", 0.5903, 0.8059, 0.8389], ["O", 0.1566, 0.6733, 0.9089], ["N", 0.4905, 0.0096, 0.6703], ["O", 0.8458, 0.6947, 0.6701], ["Ti", 0.6515, 0.1616, 0.6895], ["N", 0.0097, 0.7061, 0.7291], ["N", 0.5466, 0.9003, 0.776], ["N", 0.1664, 0.8281, 0.9596], ["O", 0.3306, 0.1614, 0.9602], ["O", 0.4536, 0.6317, 0.7211], ["Ti", 0.5605, 0.6376, 0.8204], ["O", 0.0091, 0.1702, 0.7212], ["O", 0.8538, 0.1647, 0.962], ["O", 0.1778, 0.3331, 0.6686], ["Ho", 0.6666, 0.9628, 0.8782], ["N", 0.3446, 0.4814, 0.9053], ["Ti", 0.1615, 0.1659, 0.7002], ["O", 0.0013, 0.3208, 0.9013], ["Ho", 0.9818, 0.3131, 0.7573], ["O", 0.162, 0.9758, 0.8559], ["O", 0.8495, 0.6784, 0.9621], ["O", 0.1711, 0.9813, 0.7933], ["Ho", 0.4068, 0.0824, 0.8599], ["O", 0.824, 0.8653, 0.7239], ["Ti", 0.8492, 0.3493, 0.8873], ["Ti", 0.829, 0.8239, 0.938], ["O", 0.9335, 0.966, 0.803], ["O", 0.3275, 0.3327, 0.715], ["Ti", 0.9979, 0.5386, 0.8178], ["O", 0.1615, 0.3082, 0.9609], ["N", 0.9932, 0.7101, 0.7938], ["O", 0.8736, 0.4125, 0.7302], ["O", 0.3458, 0.8931, 0.7337], ["Ho", 0.5379, 0.1857, 0.9323], ["Ti", 0.5058, 0.4083, 0.8629], ["Ti", 0.3561, 0.84, 0.936], ["O", 0.3501, 0.6731, 0.9606], ["Ho", 0.7577, 0.9054, 0.7698], ["O", 0.535, 0.2896, 0.8396], ["Ti", 0.1731, 0.7967, 0.8776], ["Ti", 0.3338, 0.9938, 0.6983], ["N", 0.9952, 0.8201, 0.9099], ["O", 0.1262, 0.2854, 0.7921], ["N", 0.7048, 0.0673, 0.7252], ["O", 0.6897, 0.6923, 0.9089], ["O", 0.331, 0.17, 0.6696], ["O", 0.687, 0.8585, 0.6693]]}, "definitions": "The barrier for holes is the channel's valence edge less the insulator's, and that for electrons is the insulator's conduction edge less the channel's. By our own rule, the glass's valence edge passes over one filled level for every 20 anions, which in oxides usually puts it 0.2 to 0.7 eV under the highest, and with nitrogen can put it further. Its conduction edge passes over up to as many empty levels that are spread over fewer than ten atoms.", "run_times": ["r²SCAN and HSE06 on the channel's crystal in our DFT code (8 atoms): 8 s on 16 vCPUs (Intel Xeon).", "melt, quench and vibrations of the glass with PET-MAD, 6 runs (106 atoms): 894 to 1,368 s each on 4 vCPUs (AMD EPYC, Intel Xeon).", "r²SCAN relaxation of the glass in our DFT code, 6 runs (106 atoms): 441 to 1,061 s each on 16 vCPUs (AMD EPYC, Intel Xeon).", "levels of the glass in our DFT code, once with HSE06 and twice with dielectric-dependent PBE0, 6 runs (106 atoms): 370 to 602 s each on 16 vCPUs (AMD EPYC, Intel Xeon).", "melt and quench of the insulator on the channel with PET-MAD, 10 runs (279 atoms): 581 to 1,340 s each on 16 vCPUs (AMD EPYC, Intel Xeon).", "r²SCAN relaxation of the stack in our DFT code, 10 runs (375 atoms): 239 to 517 s each on 16 vCPUs (AMD EPYC, Intel Xeon)."]}